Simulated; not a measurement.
{"formula": "Sc3SbTe3", "space_group": "I4_132", "property": "Raman spectrum", "method": {"name": "harmonic modes at Γ, from force constants by displacements in r²SCAN+rVV10", "program": "The DFT code, with our own scripts for the modes and their symmetries", "known_error": "In our tests on 8 metals, half of 23 measured Raman lines were met within 2.1%, but three were 13 to 15% off."}, "notes": ["Only a few kinds of bond are examined in naming a mode's motion, so it may also stretch others.", "The lines' areas aren't calculated.", "The k-points can move a metal's low modes far: in our tests a denser mesh raised one by half in one metal, and made a large imaginary one real in another.", "The values leave out spin–orbit coupling."], "caution": "Some of these results are doubtful; see the notes after them.", "structure": {"cell": {"a": 11.675}, "sites": [["Sc", "24g", 0.125, 0.1261, 0.3761], ["Sb", "8a", 0.125, 0.125, 0.125], ["Te", "24h", 0.125, 0.3751, 0.8749]], "relaxed_in": "r²SCAN+rVV10", "starting_structure": "a calculated one from the Alexandria database"}, "values": {"lines_allowed_by_symmetry": 18, "strongest_line_cm-1": null, "strongest_line_percent_of_area": null, "strongest_line_efficiency_1e-9_per_cm_per_sr": null, "total_efficiency_1e-9_per_cm_per_sr": null, "lines": [{"frequency_cm-1": 63, "symmetry": "T2", "kinetic_energy_and_motion": "Te 85%"}, {"frequency_cm-1": 66, "symmetry": "E", "kinetic_energy_and_motion": "Te 69%, Sc 18%"}, {"frequency_cm-1": 71, "symmetry": "T2", "kinetic_energy_and_motion": "Te 38%, Sb 35%, Sc 27%"}, {"frequency_cm-1": 84, "symmetry": "E", "kinetic_energy_and_motion": "Te 46%, Sc 29%, Sb 25%"}, {"frequency_cm-1": 95, "symmetry": "E", "kinetic_energy_and_motion": "Te 98%"}, {"frequency_cm-1": 99, "symmetry": "T2", "kinetic_energy_and_motion": "Te 97%"}, {"frequency_cm-1": 110, "symmetry": "A1", "kinetic_energy_and_motion": "Te 99%"}, {"frequency_cm-1": 110, "symmetry": "T2", "kinetic_energy_and_motion": "Te 99%"}, {"frequency_cm-1": 141, "symmetry": "T2", "kinetic_energy_and_motion": "Te 55%, Sb 43%"}, {"frequency_cm-1": 143, "symmetry": "E", "kinetic_energy_and_motion": "Te 59%, Sb 41%"}, {"frequency_cm-1": 164, "symmetry": "T2", "kinetic_energy_and_motion": "Sc 94%; stretches Sc–Te"}, {"frequency_cm-1": 169, "symmetry": "E", "kinetic_energy_and_motion": "Sc 94%; stretches Sc–Te"}, {"frequency_cm-1": 190, "symmetry": "T2", "kinetic_energy_and_motion": "Sc 73%, Sb 18%; stretches Sc–Sb and Sc–Te"}, {"frequency_cm-1": 199, "symmetry": "E", "kinetic_energy_and_motion": "Sc 67%, Sb 19%; stretches Sc–Sb and Sc–Te"}, {"frequency_cm-1": 229, "symmetry": "A1", "kinetic_energy_and_motion": "Sc 99%; stretches Sc–Sb and Sc–Te"}, {"frequency_cm-1": 230, "symmetry": "T2", "kinetic_energy_and_motion": "Sc 94%; stretches Sc–Te"}, {"frequency_cm-1": 231, "symmetry": "T2", "kinetic_energy_and_motion": "Sc 95%; stretches Sc–Te"}, {"frequency_cm-1": 235, "symmetry": "E", "kinetic_energy_and_motion": "Sc 91%; stretches Sc–Te"}], "optical_modes_by_where_symmetry_allows_them": {"Raman": "2A1 + 7E + 9T2", "infrared": "11T1", "neither Raman nor infrared": "5A2"}}, "ground_state": {"method": "r²SCAN+rVV10", "program": "dft", "energy_above_hull_meV_per_atom": 8, "magnetic_order": "none"}, "notes_on_the_results": {"notes": ["In r²SCAN+rVV10 the crystal has no gap, so any laser would be in resonance.", "A separate calculation of its harmonic spectrum, by frozen waves, found no imaginary mode at its own wavevectors.", "The remaining notes are on the crystal's structure and ground state.", "Spin–orbit coupling takes the ground state's density of states at the Fermi level from 0.06 to 0.08 per eV per atom."]}, "run_times": {"this_property": ["r²SCAN+rVV10 finite-difference Γ-point phonons with their ground state (28 atoms, 5×5×5 k-mesh): 1.8 min on one H100 GPU."]}}